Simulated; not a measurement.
{"formula": "BiPtTe", "space_group": "Pmn2_1", "property": "plasma frequency and Fermi velocity", "method": {"name": "r²SCAN+rVV10", "program": "The DFT code and BoltzTraP2 26.3.1", "known_error": "In our tests on 28 metals, its plasma frequencies missed the measured ones by 13% in the median and were mostly too high, most of all in the magnets Fe and FeSn, at 1.7 and 2.6 times the measured."}, "notes": ["BoltzTraP2 interpolated the bands from 564 irreducible k-points. The sums over the Fermi surface are at 300 K, without spin–orbit coupling. The plasma frequency is Drude's, unscreened. All electrons are taken to have one mean free path λ, which isn't calculated. Correlations that make electrons heavier are left out."], "values": {"plasma_frequency_eV": 4.52, "rms_fermi_velocity_1e5_m_per_s": 6.28, "resistivity_times_mean_free_path_1e-16_ohm_m2": 16.2, "lowest_plasma_frequency_eV": 4.24, "highest_plasma_frequency_eV": 4.95, "resistivity_times_mean_free_path_along_best_axis_1e-16_ohm_m2": 13.9, "resistivity_times_mean_free_path_along_worst_axis_1e-16_ohm_m2": 18.0}, "structure": {"cell": {"a": 4.226, "b": 5.54, "c": 6.677}, "sites": [["Bi", "2a", 0, 0.0267, 0], ["Pt", "2a", 0, 0.2582, 0.3679], ["Te", "2a", 0, 0.4678, 0.7334]], "relaxed_in": "r²SCAN+rVV10", "starting_structure": "a calculated one from the Alexandria database"}, "ground_state": {"method": "r²SCAN+rVV10", "program": "dft", "energy_above_hull_meV_per_atom": 15, "magnetic_order": "none"}, "notes_on_the_results": {"notes": ["The plasma frequency is 4.95 eV along c, 4.34 along b and 4.24 along a, with a root mean square of 4.52. On their own k-mesh, these sums have 0.52 states per eV and atom at the Fermi level.", "The resistivity times λ is 13.9 × 10⁻¹⁶ Ω m² along c, 17.5 along b and 18.0 along a, with a harmonic mean of 16.2.", "The remaining notes are on the crystal's structure and ground state.", "The crystal lies 15 meV per atom above another structure of this formula, one from the Materials Project in space group P2_13."]}, "run_times": {"this_property": ["r²SCAN+rVV10 single point with band energies (6 atoms, 280 k-points, bands at 96 k-points): 30 s on 4 vCPUs (Intel Xeon).", "r²SCAN+rVV10 single point with band energies, 4 runs (6 atoms, 280 k-points): from 15 s (bands at 216 k-points) to 19 s (bands at 320 k-points) on 16 vCPUs (Intel Xeon), summing to 68 s.", "BoltzTraP2, band interpolation and Boltzmann transport, 3 runs (6 atoms, 3 bands): from 6 s (96 irreducible k-points) to 7 s (564 irreducible k-points) on 4 vCPUs (Intel Xeon), summing to 19 s.", "Together these used 21 vCPU-minutes."]}}